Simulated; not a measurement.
{"formula": "Li(H2SeO3)(HSeO3)", "space_group": "Pc", "property": "Seebeck coefficient against doping and temperature", "of": {"carriers": "holes"}, "method": {"name": "Boltzmann equation at a constant relaxation time, on HSE06's bands with spin–orbit coupling, as our own script fitted them to its levels and r²SCAN's", "program": "The DFT code and BoltzTraP2 26.3.1", "known_error": "In our only tests with gaps over 1 eV in r²SCAN, on three oxides and TiCoSb, whose gaps reach 2.2 eV, it fell short of all 14 measured coefficients, typically by a third."}, "notes": ["BoltzTraP2 interpolated the bands from 123 k-points that symmetry leaves distinct, and misses further points near the edges by about 1 meV.", "Each mass is that of one parabolic band with as many holes and the same conductivity or Seebeck coefficient.", "The values without an axis are for grains of all orientations side by side. In so low a symmetry the axes are the conductivity's principal ones, which are found anew at each doping and temperature.", "While one sign of carrier conducts, the coefficient depends on how the relaxation time changes with energy, and not on its length. The second set of values has scattering in proportion to the density of states, which in doped crystals missed measurements by more, nearly always falling short, and sometimes had the wrong sign.", "The highest power factor is sought among the dopings of 10¹⁷ to 10²¹ per cm³ that give the coefficient the carriers' own sign, and leave the Fermi level within 0.5 eV of the gap.", "Doping only moves the Fermi level in the static crystal's bands, which is crude at 10²¹ per cm³. Phonon drag and polarons are left out, and whether the crystal can be so doped or so heated isn't calculated.", "The remaining notes are on the crystal's structure and ground state.", "The gap in r²SCAN is typically 20 to 30% too narrow, by our tests."], "structure": {"cell": {"a": 5.46, "b": 7.935, "c": 7.137, "beta": 122.91}, "sites": [["Li", "2a", 0, 0.2395, 0], ["H", "2a", 0.0072, 0.392, 0.6063], ["H", "2a", 0.4996, 0.2269, 0.5605], ["H", "2a", 0.9039, 0.1485, 0.3317], ["Se", "2a", 0.33, 0.1008, 0.7752], ["Se", "2a", 0.6149, 0.3935, 0.2282], ["O", "2a", 0.0764, 0.0247, 0.5226], ["O", "2a", 0.171, 0.2724, 0.8038], ["O", "2a", 0.4164, 0.2904, 0.3009], ["O", "2a", 0.5792, 0.2045, 0.7204], ["O", "2a", 0.8094, 0.2291, 0.1973], ["O", "2a", 0.9015, 0.4801, 0.4811]], "relaxed_in": "r²SCAN", "starting_structure": "a measured one, of the deuterated compound, from the Crystallography Open Database"}, "values": {"net_doping_per_cm3": [1e+18, 1e+19, 1e+20, 1e+21], "seebeck_coefficient_microvolt_per_K": {"300 K": [646, 449, 259, 107], "600 K": [743, 544, 347, 159], "900 K": [780, 582, 384, 187]}, "seebeck_coefficient_with_scattering_by_density_of_states_microvolt_per_K": {"300 K": [565, 368, 177, 36], "600 K": [668, 470, 274, 94], "900 K": [723, 525, 327, 136]}, "seebeck_coefficient_by_axis_microvolt_per_K": {"best conducting": {"300 K": [652, 455, 265, 112], "600 K": [749, 551, 354, 165], "900 K": [785, 587, 388, 191]}, "second": {"300 K": [636, 439, 249, 102], "600 K": [732, 534, 337, 149], "900 K": [769, 571, 373, 185]}, "third": {"300 K": [644, 446, 256, 100], "600 K": [738, 539, 342, 154], "900 K": [778, 579, 381, 175]}}, "conductivity_over_relaxation_time_1e18_per_ohm_m_s": {"300 K": [0.0088, 0.088, 0.85, 6.9], "600 K": [0.006, 0.06, 0.59, 5.0], "900 K": [0.0042, 0.042, 0.42, 3.7]}, "conductivity_over_relaxation_time_by_axis_1e18_per_ohm_m_s": {"best conducting": {"300 K": [0.014, 0.14, 1.4, 11], "600 K": [0.0099, 0.099, 0.97, 8.5], "900 K": [0.0072, 0.072, 0.71, 6.4]}, "second": {"300 K": [0.0066, 0.065, 0.63, 4.6], "600 K": [0.0041, 0.041, 0.4, 3.3], "900 K": [0.0028, 0.028, 0.27, 2.4]}, "third": {"300 K": [0.006, 0.06, 0.58, 4.6], "600 K": [0.0039, 0.039, 0.38, 3.2], "900 K": [0.0027, 0.027, 0.27, 2.3]}}, "fermi_level_below_the_valence_band_top_eV": {"300 K": [-0.13, -0.07, 0.0, 0.09], "600 K": [-0.33, -0.21, -0.09, 0.05], "900 K": [-0.55, -0.38, -0.2, 0.0]}, "conductivity_mass_in_electron_masses": {"300 K": [3.2, 3.2, 3.3, 4.1], "600 K": [4.7, 4.7, 4.8, 5.6], "900 K": [6.7, 6.7, 6.8, 7.6]}, "seebeck_mass_in_electron_masses": {"300 K": [3.3, 3.3, 3.4, 3.9], "600 K": [3.4, 3.4, 3.4, 3.3], "900 K": [3.1, 3.1, 3.0, 2.8]}, "highest_power_factor_over_relaxation_time_1e10_W_per_m_K2_s": {"300 K": 8.4, "600 K": 13, "900 K": 13}, "doping_at_that_power_factor_per_cm3": {"300 K": 6e+20, "600 K": 8e+20, "900 K": 9e+20}, "seebeck_coefficient_at_that_power_factor_microvolt_per_K": {"300 K": 136, "600 K": 180, "900 K": 193}, "gap_of_these_bands_eV": 5.85}, "ground_state": {"method": "r²SCAN", "program": "dft", "energy_above_hull_meV_per_atom": 0, "magnetic_order": "none"}, "notes_on_the_results": {"notes": ["The bands are r²SCAN's, corrected by a fit to HSE06's own levels at 39 k-points. Near the edges the fit misses a point that is left out of it by about 2 meV, on average.", "The bands have a gap of 5.85 eV, against a gap of 4.79 eV in r²SCAN with spin–orbit coupling.", "Within 0.3 eV of their top, the valence bands have maxima at the zone-boundary point k = (0.5, 0, 0) (one valley) and at Γ (one valley, 0.08 eV lower). Here k is in the reciprocal axes of the conventional cell. Valleys with a barrier of under 15 meV between them count as one."]}, "run_times": {"this_property": ["r²SCAN+SOC single point with band energies, 4 runs (24 atoms, 40 k-points): from 20 s (bands at 9 k-points) to 46 s (bands at 52 k-points) on 16 vCPUs (AMD EPYC), summing to 2.3 min.", "Gaussian-process model of a hybrid's correction to the bands, 3 runs: 1 to 2 s each on 4 vCPUs (AMD EPYC), summing to 5 s.", "HSE06+SOC single point with band energies, 3 runs (24 atoms, 20 k-points, light settings): from 3.1 min (bands at 9 k-points) to 4.1 min (bands at 12 k-points) on 16 vCPUs (AMD EPYC), summing to 11 min.", "BoltzTraP2, band interpolation and Boltzmann transport (24 atoms, 24 bands, 123 irreducible k-points): 6 s on 4 vCPUs (AMD EPYC).", "BoltzTraP2, band interpolation and search for valleys (24 atoms, 24 bands, 123 irreducible k-points): 2 s on 4 vCPUs (AMD EPYC).", "Together these used 3.5 vCPU-hours."]}}